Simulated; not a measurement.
{"what": "the C 1s, Al 2p, Ti 2p and O 1s XPS lines at a defect", "defect": "interstitial C", "place": "in the electrode's outer plane at interface 1", "stack": "monoclinic HfO₂(001) between Ti₃AlC(001) electrodes", "series": ["XPS lines: Interstitials at interface 1, in a stack of monoclinic HfO₂(001) between Ti₃AlC(001) electrodes, by the element", "XPS lines: Interstitial C at the interface, for monoclinic HfO₂ between electrodes, by the electrode"], "model": "The clean cell has 276 atoms and an area of 132 Å², with sides of 11.5 and 11.6 Å. It repeats the electrode and the oxide with no vacuum, so it's a shorted capacitor with two interfaces, whose outer planes of metal are 18.8 Å apart. The electrode is 5 atomic planes of cubic antiperovskite Ti₃AlC(001), ending in its planes of Ti and Al, as a stand-in for TiAlC. It's strained by −1.7% and −3.0% in the plane, to fit the oxide, which has r²SCAN's lattice. The oxide has its exact formula, with no further oxygen for the electrode. From interface 1 to 2, its planes of 10 cations have 10, 20, 20, 20, 20, 20 and 10 O atoms before, between and after them. The learned potential PET-MAD annealed its faces from 2200 K, with springs that kept the electrode whole and the layers from mixing. r²SCAN took the lowest of 2 such stacks, tried 14 local disturbances on it (none of the last round lowered it by over 0.06 eV), and relaxed its atoms and period. It is one model, and a real interface has many structures.", "method": "XPS binding energies by ΔSCF in VASP 6.6.1, with plane waves to 420 eV and PAW potentials, in the meta-GGA r²SCAN, the meta-GGA LAK and the GGA PBEsol, each self-consistent. A binding energy is the total energy with one core electron taken from one atom, less the ground state's, with the atoms held. The valence electrons relax about the hole. The hole is spherical and has no spin, and the other core electrons are frozen, so there are no multiplets, spin–orbit splittings, satellites or widths. The structures were relaxed beforehand in our DFT code's r²SCAN. The runs have the one k-point (¼, ¼, 0), 0.2 eV of Gaussian smearing and no spin. The electron goes to the Fermi level, so the cell stays neutral. The hole's periodic images are removed by this study's own model of a Gaussian charge between grounded plates, with the oxide's calculated optical permittivity. The metal's electrons screen the hole, partly on its own atom, whose gain is counted in the bands within about 1 eV of the Fermi level. Holes are made only in the metal and within about 5.5 Å of it, since in so small a cell a further one and its images can pull the oxide's conduction band down to the Fermi level. The defect has the lowest form that a search found near its site, from starts that were built by rule or proposed by learned potentials. It's named as it was built, and its bonds show what it became. Only a few of the added and near atoms have a hole. Most near ones were picked for a bond to an added atom or for the largest change of their potential in our DFT code, so they aren't typical. The Fermi level sets its charge. Its own images are removed by that model too, with the static permittivity and a charge that is fitted to the far atoms' levels. The PAW files are Al_GW, C, Hf_sv_GW, O and Ti_sv. Where mixing didn't settle, a run went on by direct minimisation, and any error from FEXCP is that first try's.", "known_errors": "Against measurements, this study's HSE06 values (r²SCAN's at metals) were off on average by 0.32 eV (28.4%) in 55 shifts of atoms at interfaces or defects (with the right sign in 50 of the 51 of 0.3 eV or more), 0.33 eV (12.1%) in 16 shifts between layers (with the right sign in 16 of the 16 of 0.3 eV or more) and 0.42 eV (42% of a typical shift of 1 eV) in 38 lines counted from another element's or from a metal's Fermi level. Our marks are 25% with nine right signs in ten for each of the first two groups, and 0.5 eV for the third. By those, the first misses. Without GeO₂'s values, whose miss led us to change Ge's PAW file, the first group was 0.29 eV (26.6%) off, and the first misses. 49 more measured values have no calculated one. A measured peak's assignment to a bonding is itself often inferred, and some were measured on another shell, as Ga's and Ge's 3d. Of the shifts in the first two groups, O's 12 were 0.50 eV (32.1%) off. As a test of the frozen core, HSE06's shifts between gas molecules were set against all-electron ΔSCF in PySCF: C 1s was, on average over 6 shifts, 0.09 eV (2%) off, mostly too large; Al 2p was, on average over 2 shifts, 0.15 eV (12%) off; Ti 2p was, in one shift, 0.29 eV (7%) too large; O 1s was, on average over 15 shifts, 0.02 eV (1%) off. The oxide's binding energies include this model's interface dipole, and are probably too high: against 18 measurements, such stacks' barriers for electrons in our DFT code's HSE06 were 0.8 eV off on average (25%) with oxidised interfaces and 1.3 eV (42%) with stoichiometric ones, mostly too low. In r²SCAN, in two stacks on Ru, a 4 × 4 mesh of k-points lowered the metal's line by 0.12 to 0.13 eV, which can be most of a metal atom's shift, and six of the oxide's by up to 0.06 eV (6% of a shift of 1 eV). In four stacks, twice the area moved eight of the oxide's lines by −0.07 to +0.12 eV. It raised most those whose hole draws part of an electron into the oxide, as happens where the barrier is low. ", "notes": ["With spin, our DFT code's r²SCAN gives some of the clean stack's atoms moments of up to 0.7 μB, which these runs lack."], "conventions": "A shift is positive where the binding energy is higher, and counts from a layer's mean line in the clean stack: C 1s, Al 2p and Ti 2p from that of the electrode and O 1s from that of the monoclinic HfO₂(001). A mean line is that of the layer's regular inner atoms, with their mean initial state and the mean screening of up to three of them. In the oxide they are those 3 to 5.5 Å from the metal, which screens them more than it would a thick film, and so unevenly that this zero is uncertain by a few tenths of an eV. A shift's initial-state part is that of the core's Kohn–Sham level in the ground state, and its final-state part is the rest, which comes from how the hole is screened. Each binding energy is calculated as a difference from the same line in a gas, and put on an absolute scale by the measured C 1s at 290.91 eV in CH₄ (as given in Huang, J. Chem. Theory Comput., 20, 7990, 2024), Al 2p at 79.33 eV in Al(C₅H₇O₂)₃ (as given in Schaaf, Lawrence Berkeley Laboratory preprint LBL-4176, 1975, on an old scale that is probably about 0.2 eV low), Ti 2p₃/₂ at 465.4 eV in TiCl₄ (as given in Kahk, Faraday Discuss., 236, 364, 2022) and O 1s at 539.9 eV in H₂O (as given in Huang, J. Chem. Theory Comput., 20, 7990, 2024). A shift uses no measured value. Bader charges are our DFT code's, in r²SCAN, without the hole. Atoms keep their numbers in the clean stack. A depth counts from the plane that divides two layers, which an interface's own atoms can lie on either side of. Added atoms follow the last. A change is an atom's binding energy with the defect, less its own in the clean stack. Places in Å count from the defect's centre, with z across the layers.", "mean_lines_of_the_clean_stack": [{"line": "Ti 2p", "layer": "electrode", "inner_atoms": 10, "of_which_a_hole_counts_in_the_mean": 1, "shift_eV": "the zero", "Ti 2p₃/₂ binding energy from the Fermi level, eV": {"r²SCAN": 454.18, "LAK": 454.11, "PBEsol": 454.59}, "standard_deviation_of_their_initial_state_shifts_in_PBEsol_eV": 0.14}, {"line": "Al 2p", "layer": "electrode", "inner_atoms": 8, "of_which_a_hole_counts_in_the_mean": 1, "shift_eV": "the zero", "Al 2p binding energy from the Fermi level, eV": {"r²SCAN": 72.07, "LAK": 72.11, "PBEsol": 72.38}, "standard_deviation_of_their_initial_state_shifts_in_PBEsol_eV": 0.1}, {"line": "C 1s", "layer": "electrode", "inner_atoms": 16, "of_which_a_hole_counts_in_the_mean": 1, "shift_eV": "the zero", "C 1s binding energy from the Fermi level, eV": {"r²SCAN": 281.98, "LAK": 282.0, "PBEsol": 282.34}, "standard_deviation_of_their_initial_state_shifts_in_PBEsol_eV": 0.04}, {"line": "O 1s", "layer": "monoclinic HfO₂(001)", "inner_atoms": 40, "of_which_a_hole_counts_in_the_mean": 3, "shift_eV": "the zero", "O 1s binding energy from the Fermi level, eV": {"r²SCAN": 531.75, "LAK": 531.73, "PBEsol": 531.76}, "standard_deviation_of_their_initial_state_shifts_in_PBEsol_eV": 0.21, "part of the line that is screening by the other layers, in the continuum model, eV": -0.27}], "the_same_atoms_in_the_clean_stack": [{"atom": "Al91", "place": "in the electrode's outer plane at interface 1", "bonds_angstrom": {"O98": 1.899, "Ti74": 2.735, "Ti72": 2.769, "Ti65": 2.779, "Ti75": 2.904, "Ti92": 2.968, "Ti86": 3.09, "Ti90": 3.097}, "bader_charge": -0.22, "Al 2p shift, eV": {"r²SCAN": 0.73, "LAK": 0.7, "PBEsol": 0.69}, "parts_of_PBEsol's_shift_eV": {"initial_state": 0.68, "final_state": 0.01}, "Al 2p binding energy from the Fermi level, eV": {"r²SCAN": 72.8, "LAK": 72.8, "PBEsol": 73.07}}, {"atom": "Ti92", "place": "in the electrode's outer plane at interface 1", "bonds_angstrom": {"O104": 2.086, "C76": 2.148, "Al93": 2.733, "Al83": 2.845, "Al91": 2.968, "Al96": 3.111}, "bader_charge": 1.11, "Ti 2p shift, eV": {"r²SCAN": 0.2, "LAK": 0.21, "PBEsol": 0.19}, "parts_of_PBEsol's_shift_eV": {"initial_state": 0.35, "final_state": -0.16}, "Ti 2p₃/₂ binding energy from the Fermi level, eV": {"r²SCAN": 454.38, "LAK": 454.32, "PBEsol": 454.78}}, {"atom": "O104", "place": "2.1 Å into the monoclinic HfO₂(001) from the electrode's outer plane at interface 1", "bonds_angstrom": {"Hf110": 2.008, "Hf114": 2.045, "Ti92": 2.086}, "bond_angles_degrees": [91, 131, 135], "bader_charge": -1.36, "O 1s shift, eV": {"r²SCAN": -0.8, "LAK": -0.84, "PBEsol": -0.69}, "parts_of_PBEsol's_shift_eV": {"initial_state": -0.25, "final_state": -0.44}, "O 1s binding energy from the Fermi level, eV": {"r²SCAN": 530.94, "LAK": 530.88, "PBEsol": 531.07}, "its_gain_of_electrons_with_the_hole_in_r²SCAN": -0.01}], "with_the_defect": [{"place": "0.5 Å outside the electrode's outer plane at interface 1", "new_bonds_angstrom": {"Ti74–C277": 2.33, "Ti90–C277": 2.16, "Al91–C277": 2.05, "Ti92–C277": 2.17, "Al96–C277": 2.04, "Hf110–C277": 2.6}, "atoms_with_a_hole": [{"atom": "C277", "which": "added", "place": "0.5 Å outside the electrode's outer plane at interface 1", "bonds_angstrom": {"Al96": 2.043, "Al91": 2.05, "Ti90": 2.163, "Ti92": 2.175, "Ti74": 2.329, "Hf110": 2.6}, "bader_charge": -2.57, "C 1s shift, eV": {"r²SCAN": 0.54, "LAK": 0.52, "PBEsol": 0.53}, "parts_of_PBEsol's_shift_eV": {"initial_state": 0.62, "final_state": -0.09}, "C 1s binding energy from the Fermi level, eV": {"r²SCAN": 282.52, "LAK": 282.52, "PBEsol": 282.87}}, {"atom": "Al91", "which": "bonded to the added C", "place": "in the electrode's outer plane at interface 1", "bonds_angstrom": {"O98": 1.917, "C277": 2.05, "Ti74": 2.763, "Ti65": 2.806, "Ti72": 2.845, "Ti75": 2.999}, "bader_charge": 0.65, "Al 2p shift, eV": {"r²SCAN": 1.01, "LAK": 0.98, "PBEsol": 0.89}, "parts_of_PBEsol's_shift_eV": {"initial_state": 0.74, "final_state": 0.15}, "Al 2p binding energy from the Fermi level, eV": {"r²SCAN": 73.08, "LAK": 73.08, "PBEsol": 73.27}, "change_eV": {"r²SCAN": 0.28, "LAK": 0.28, "PBEsol": 0.2}, "parts_of_PBEsol's_change_eV": {"initial_state": 0.06, "final_state": 0.14}}, {"atom": "Ti92", "which": "bonded to the added C", "place": "in the electrode's outer plane at interface 1", "bonds_angstrom": {"C76": 2.123, "O104": 2.133, "C277": 2.175, "Al93": 2.777, "Al83": 2.919}, "bader_charge": 1.29, "Ti 2p shift, eV": {"r²SCAN": 0.24, "LAK": 0.24, "PBEsol": 0.21}, "parts_of_PBEsol's_shift_eV": {"initial_state": 0.25, "final_state": -0.04}, "Ti 2p₃/₂ binding energy from the Fermi level, eV": {"r²SCAN": 454.41, "LAK": 454.36, "PBEsol": 454.8}, "change_eV": {"r²SCAN": 0.04, "LAK": 0.04, "PBEsol": 0.02}, "parts_of_PBEsol's_change_eV": {"initial_state": -0.1, "final_state": 0.12}}, {"atom": "O104", "which": "2.9 Å from the defect's centre", "place": "2.1 Å into the monoclinic HfO₂(001) from the electrode's outer plane at interface 1", "bonds_angstrom": {"Hf110": 2.007, "Hf114": 2.016, "Ti92": 2.133}, "bond_angles_degrees": [88, 134, 138], "bader_charge": -1.35, "O 1s shift, eV": {"r²SCAN": -0.96, "LAK": -0.99, "PBEsol": -0.87}, "parts_of_PBEsol's_shift_eV": {"initial_state": -0.5, "final_state": -0.37}, "O 1s binding energy from the Fermi level, eV": {"r²SCAN": 530.78, "LAK": 530.73, "PBEsol": 530.9}, "its_gain_of_electrons_with_the_hole_in_r²SCAN": -0.01, "change_eV": {"r²SCAN": -0.16, "LAK": -0.15, "PBEsol": -0.18}, "parts_of_PBEsol's_change_eV": {"initial_state": -0.25, "final_state": 0.07}}], "near_atoms_angstrom": {"C277": [0.0, 0.0, 0.0], "Al96": [-1.43, 1.39, -0.45], "Al91": [1.49, -1.35, -0.39], "Ti90": [1.41, 1.61, -0.33], "Ti92": [-1.33, -1.67, -0.41], "Ti74": [0.03, -0.03, -2.33], "Hf110": [-1.44, -0.34, 2.14], "O104": [-0.94, -2.21, 1.62], "O100": [-2.3, 1.35, 1.21], "O119": [0.23, 0.16, 3.05], "O98": [2.6, -1.25, 1.17], "C73": [1.47, 1.43, -2.47], "O103": [1.52, 2.26, 1.72], "C76": [-1.43, -1.47, -2.52], "Hf113": [2.15, 0.47, 2.46], "Ti60": [-2.83, -0.01, -2.53], "Ti79": [0.02, 2.85, -2.51]}, "PBEsol's initial-state changes of the near atoms' lines, with no hole, eV": {"Al96 2p": 0.0, "Al91 2p": 0.06, "Ti90 2p": -0.07, "Ti92 2p": -0.1, "Ti74 2p": -0.02, "Hf110 4f": 0.08, "O104 1s": -0.25, "O100 1s": -0.1, "O119 1s": 0.01, "O98 1s": -0.04, "C73 1s": -0.01, "O103 1s": -0.11, "C76 1s": -0.02, "Hf113 4f": 0.08, "Ti60 2p": -0.01, "Ti79 2p": -0.06}}], "agreement_of_the_functionals_on_the_changes": {"margin": 0.1, "all methods": {"on_each_atom's_sign": {"agree": 2, "disagree": 0, "too_close_to_tell": 1}, "on_each_pair's_order": {"agree": 3, "disagree": 0}}, "LAK against r²SCAN": {"on_each_atom's_sign": {"agree": 2, "disagree": 0, "too_close_to_tell": 1}, "on_each_pair's_order": {"agree": 3, "disagree": 0}, "mean_difference": 0.00333, "mean_absolute_difference_as_percent_of_the_mean_size": 2.1, "mean_absolute_difference_in_changes_between_atoms_as_percent_of_their_mean_size": 2.3}, "PBEsol against r²SCAN": {"on_each_atom's_sign": {"agree": 2, "disagree": 0, "too_close_to_tell": 1}, "on_each_pair's_order": {"agree": 3, "disagree": 0}, "mean_difference": -0.04, "mean_absolute_difference_as_percent_of_the_mean_size": 25.0, "mean_absolute_difference_in_changes_between_atoms_as_percent_of_their_mean_size": 13.6}}, "median minutes for one hole on 32 CPUs, with each functional starting from the last one's orbitals": {"PBEsol": 21.8, "r²SCAN": 14.8, "LAK": 14.9}, "run_times": ["single points of the ground state in VASP, in PBEsol, then r²SCAN, then LAK, 2 runs (276 to 277 atoms): 2,998 to 4,278 s each on 32 vCPUs (AMD EPYC, Intel Xeon).", "single points with a core hole in VASP, in PBEsol, then r²SCAN, then LAK, 13 runs (276 to 277 atoms): 1,689 to 5,839 s each on 32 vCPUs (AMD EPYC, Intel Xeon)."]}